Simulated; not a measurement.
{"formula": "CuInSe2", "space_group": "I-42d", "property": "the elastic constants, and the bulk, shear and Young's moduli, in a hybrid", "method": {"name": "small strains in a hybrid, starting from the crystal as relaxed in HSEsol", "program": "dft", "run_in": "HSEsol", "as_run": ["The DFT code strained the relaxed crystal in HSEsol. Its stresses aren't corrected for its coarse k-mesh, since r²SCAN's gap is so narrow that a strain may close it."], "in_general": "The crystal is strained slightly along each independent direction, in the hybrid that relaxed it and its own magnetic order. Each cell's atoms are relaxed on a coarse k-mesh, and r²SCAN's change of stress on a fine one corrects for that, except in a magnetic or correlated insulator, or where a strain nearly closes r²SCAN's gap. The moduli are Hill's means at 0 K. The DFT code relaxes the crystal and each strained cell's atoms, and gives the stresses. Our own scripts combine them and fit the constants."}, "caution": "Some of these results are doubtful; see the notes after them.", "values": {"bulk_modulus_in_GPa": 65, "shear_modulus_in_GPa": 25, "Young's_modulus_in_GPa": 66}, "structure": {"cell": {"a": 5.755, "c": 11.578}, "sites": [["Cu", "4a", 0, 0, 0], ["In", "4b", 0, 0, 0.5], ["Se", "8d", 0.2244, 0.25, 0.125]], "relaxed_in": "HSEsol", "starting_structure": "a measured one from the Crystallography Open Database"}, "notes_on_the_results": {"notes": ["The DFT code strained the relaxed crystal in HSEsol. Its stresses aren't corrected for its coarse k-mesh, since r²SCAN's gap is so narrow that a strain may close it.", "Elastic constants in GPa (atoms relaxed under strains of about 1%, x along a and y in the plane of a and b): C₁₁ = 83.6, C₁₂ = 54.3, C₁₃ = 55.1, C₃₃ = 85.9, C₄₄ = 35.2, C₆₆ = 34.6.", "A polycrystal, by Hill's mean: bulk modulus 64.6 GPa, shear modulus 24.8 GPa, Young's modulus 65.9 GPa, Poisson's ratio 0.33."]}, "run_times": {"this_calculation": ["HSEsol relaxation in a fixed cell for the elastic constants, 5 runs (8 atoms, 75 k-points): from 96 s (2 steps) to 22 min (7 steps) on 16 vCPUs, summing to 44 min."]}}